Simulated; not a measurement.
{"formula": "YbUPo4", "space_group": "Imm2", "property": "Bader charges", "method": {"name": "r²SCAN+rVV10, with Bader's analysis of the density", "program": "our DFT code", "known_error": "In our tests on over 100 crystals, our DFT code's and VASP's mean charges of an element differed by 0.01 e in the median, and by about 0.3 e at most, in perchlorates, where our DFT code's match a calculation with all the electrons."}, "notes": ["Sites are numbered by element in the order of the structure's list, and are given only where an element's atoms differ by 0.05 e or more.", "A Bader charge is not an oxidation state: in a salt it's usually smaller, and in an alloy it also counts how the atoms share the space.", "Our own script averages the atoms' charges, and gives any maximum of the density on a bond between two like atoms of a non-metal or metalloid to those atoms.", "The values leave out spin–orbit coupling.", "The remaining notes are on the crystal's structure and ground state.", "Nearly all the compounds of Po from which the hull is built are copies of like elements' compounds, so a missing competing phase is likelier than usual.", "r²SCAN binds trivalent Yb too weakly, by about 0.6 eV for each Yb atom beyond its usual error, and divalent YbCl₂ by 0.4, in our tests against measurement. It also puts Yb's filled 4f levels too high, which narrows the gap of a compound of divalent Yb or closes it.", "A partly filled 5f shell has several states in r²SCAN, and a calculation can end in one that is up to 0.1 eV per atom above the lowest, with another gap and another ranking of the magnetic orders. In our tests, r²SCAN's volumes for metals with moments on uranium ran from 4% too small to 7% too large.", "Spin–orbit coupling, which is left out, splits the 5f bands of uranium, and DFT can miss strong correlation in them, so the real states at the Fermi level may be quite different.", "r²SCAN+rVV10 can give a metal moments that are too large, or that the real one lacks, and can choose the wrong order."], "caution": "Some of these results are doubtful; see the notes after them.", "structure": {"cell": {"a": 4.324, "b": 6.333, "c": 14.592}, "sites": [["Yb", "2a", 0, 0, 0], ["U", "2a", 0, 0, 0.2814], ["Po", "2b", 0, 0.5, 0.3446], ["Po", "2b", 0, 0.5, 0.9397], ["Po", "4d", 0, 0.2539, 0.6468]], "relaxed_in": "r²SCAN+rVV10", "starting_structure": "a guess, made by putting other elements into another crystal's structure, with its cell estimated from like compounds, by learned potentials and a fit to DFT's volumes"}, "values": {"mean_charges_e": null}, "ground_state": {"method": "r²SCAN+rVV10", "program": "our DFT code", "energy_above_hull_meV_per_atom": 39, "magnetic_order": "antiferromagnetic", "kind_of_order_is_decided_in_this_method": false}, "notes_on_the_results": {"notes": ["A run for this analysis departs from the ground state's: a moment differs by 0.73 μB. So one of the two isn't converged, or they are in different states. For that reason its figures, which follow, don't count as the crystal's values.", "Bader charges, in e, as each element's mean: Yb +1.50, U +1.60 and Po −0.77.", "Where an element's atoms differ, their charges by site are: Po1 −0.96, Po2 −0.92 and Po3 −0.61.", "The atoms' regions have mean volumes, in Å³, of: Yb 17.9, U 23.4 and Po 39.6.", "The remaining notes are on the crystal's structure and ground state.", "Two compounds that might be among its lowest competing phases, U₁₁Po₂₀ (structure by analogy, space group P4, with 31 atoms in its primitive cell) and U₃Po₅ (structure by analogy, space group Pnma, with 32 atoms in its primitive cell), went uncalculated, so the energy above the hull may be too low.", "The ground state's moments on uranium are the spins alone, without the orbital moments that spin–orbit coupling brings. The real moments on uranium, and their order, may be quite different, and in many such metals they vanish.", "The magnetic order is undecided, since the lowest states are too close to rank with confidence."]}, "run_times": {"this_property": ["Our DFT code, r²SCAN+rVV10 single point with Bader charges (12 atoms, 288 k-points, spin-polarised): 5.0 min on 16 vCPUs (AMD EPYC)."]}}